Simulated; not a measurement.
{"formula": "La3Sn7", "space_group": "Cmmm", "property": "electron–phonon coupling and superconductivity", "method": {"name": "Harmonic phonons and their coupling to the electrons by linear response in r²SCAN, without spin–orbit coupling, and then the isotropic Eliashberg equations, with an assumed μ* of 0.13, the conventional value (arXiv:cond-mat/9604124), which we take at the phonons' root mean square energy", "program": "dft", "known_error": "In our tests on 39 superconductors it gave 0.3 to 5.5 times the measured transition temperature, and typically 1.3 times, on 20 its λ was typically 1.5 times the value inferred from experiment, and a few metals that hardly superconduct, or don't, got transitions of up to 12 K."}, "notes": ["The mesh of phonons stands for a supercell 14 Å wide. The electrons' smearing of 0.4 eV, with which the phonons were calculated, can hide a weak charge-density wave. For the sums over the Fermi surface, the phonons and their coupling were interpolated onto a much denser mesh.", "Our own script gets the gap at 0 K, which is Δ and not 2Δ, from the isotropic transition by Mitrović's fit, the coherence length from that gap, and the penetration depth from λ and the plasma energy, as means over directions for a crystal without defects."], "structure": {"cell": {"a": 4.582, "b": 26.847, "c": 4.692}, "sites": [["La", "2a", 0, 0, 0], ["La", "4i", 0, 0.183, 0], ["Sn", "2c", 0.5, 0, 0.5], ["Sn", "4i", 0, 0.4072, 0], ["Sn", "4j", 0, 0.0939, 0.5], ["Sn", "4j", 0, 0.2858, 0.5]], "relaxed_in": "r²SCAN", "starting_structure": "a measured one from the Crystallography Open Database"}, "values": {"electron_phonon_coupling_lambda": 0.97, "lambda_by_the_element_that_moves": {"La": 0.14, "Sn": 0.83}, "three_lowest_branches_share_of_lambda_percent": 55, "most_strongly_coupled_share_of_the_zone_that_gives_half_of_lambda_percent": 26, "superconducting_temperature_K": 2.1, "superconducting_temperature_at_other_mu_star_K": {"0.10": 2.7, "0.16": 1.7}, "superconducting_temperature_anisotropic_K": 2.3, "superconducting_temperature_by_mcmillans_formula_K": 2.4, "superconducting_temperature_by_allen_and_dynes_formula_K": 2.6, "superconducting_gap_meV": 0.35, "gap_spread_percent": 85, "london_penetration_depth_nm": 79, "coherence_length_nm": 170, "sommerfeld_coefficient_with_phonon_enhancement_mJ_per_K2_per_mol_of_formula_units": 20, "states_of_both_spins_at_fermi_level_per_eV_per_atom": 0.44, "plasma_energy_eV": 3.5, "root_mean_square_fermi_speed_1e6_m_per_s": 0.55, "coupling_weighted_logarithmic_mean_phonon_energy_meV": 3.7, "coupling_weighted_root_mean_square_phonon_energy_meV": 7.7, "lambda_times_mean_square_phonon_energy_meV2": 57, "phonon_energy_below_which_half_of_lambda_lies_meV": 4.3, "highest_phonon_energy_meV": 20}, "ground_state": {"method": "r²SCAN", "program": "dft", "energy_above_hull_meV_per_atom": 1, "magnetic_order": "none"}, "notes_on_the_results": {"notes": ["The anisotropic transition temperature is from equations that let the gap vary over the Fermi surface, and follow the density of states away from the Fermi level. At a quarter of that temperature, the middle 90% of the states at the Fermi level have gaps of 0.23 to 0.52 meV, a spread of 85% of their mean.", "With an eighth of the points on the mesh for the Fermi surface, λ comes out 9% lower, and the transition 0.2 K lower. That is usually mostly the coarser mesh's own error, and no error bar. The full mesh's density of states is within 3% of the converged one. There were 2 runs, in which the phonons' mesh, the k-points and the Fermi surface's mesh stood for supercells of the following widths. The run at 14, 27 and 82 Å gave this result. At 18, 35 and 106 Å, some phonons came out imaginary between the calculated wavevectors, and λ was 0.78. No larger mesh was tried, by our limits on a calculation's memory and time. Since another run had very soft or imaginary phonons, the crystal may be nearly unstable, and the result is rougher than usual. At q = (0, 1, 0), q = (0, 1, 0.5), q = (0.5, 0.5, 0) and q = (0.5, 0.5, 0.5) in the reciprocal axes of the cell that is given, where a distortion would double the primitive cell, the phonons are merely interpolated, so an instability there could be missed. Plainly interpolated, some phonons would be imaginary, and only their correction on a finer mesh of k-points makes them real, so λ is rougher than usual."]}, "run_times": {"this_property": ["r²SCAN single point (10 atoms, 30 k-points): 7 s on 4 vCPUs (AMD EPYC).", "r²SCAN single point (10 atoms, 432 k-points): 13 s on 16 vCPUs (AMD EPYC).", "r²SCAN relaxation (10 atoms, 160 k-points, 2 steps): 6 s on 16 vCPUs (AMD EPYC).", "r²SCAN DFPT electron–phonon coupling with its ground state, Boltzmann resistivity and Eliashberg equations, 2 runs (10 atoms): 23 min (72 k-points, 9-point q-mesh, 1,944-point fine k- and q-mesh) and 51 min (160 k-points, 20-point q-mesh, 4,320-point fine k- and q-mesh) on 60 vCPUs.", "Together these used 74 vCPU-hours."]}}